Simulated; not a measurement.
{"formula": "Sc3Ir2CuAl3", "space_group": "P-62m", "property": "electric field gradients and quadrupole couplings", "method": {"name": "r²SCAN", "program": "dft", "known_error": "These runs use's own PAW data, which differ from the ground state's."}, "notes": ["The gradients are for atoms at rest. Vzz is the tensor's principal value of largest size. A coupling is the size of eQVzz/h, for the isotope's tabulated quadrupole moment Q (Stone, IAEA, INDC(NDS)-0833, 2021).", "Spin–orbit coupling is left out, which can move the gradients at and beside Ir. In our tests it moved some heavy elements' by next to nothing, and Bi's in Bi₂Se₃ by over half."], "caution": "Some of these results are doubtful; see the notes after them.", "structure": {"cell": {"a": 6.892, "c": 3.662}, "sites": [["Sc", "3f", 0.4108, 0, 0], ["Ir", "2d", "1/3", "2/3", 0.5], ["Cu", "1a", 0, 0, 0], ["Al", "3g", 0.7517, 0, 0.5]], "relaxed_in": "r²SCAN", "starting_structure": "a calculated one from the Open Quantum Materials Database"}, "values": {"sites": {"Sc": {"Vzz_1e21_V_per_m2": 2.86, "asymmetry": 0.6, "isotope": "45Sc", "quadrupole_coupling_size_MHz": 15.2, "highest_NQR_line_MHz": 3.13}, "Ir": {"Vzz_1e21_V_per_m2": 29.7, "asymmetry": 0.0, "Vzz_axis": "along c", "isotope": "191Ir", "quadrupole_coupling_size_MHz": 585, "highest_NQR_line_MHz": 293}, "Cu": {"Vzz_1e21_V_per_m2": null}, "Al": {"Vzz_1e21_V_per_m2": 1.06, "asymmetry": 0.18, "isotope": "27Al", "quadrupole_coupling_size_MHz": 3.74, "highest_NQR_line_MHz": 1.12}}}, "ground_state": {"method": "r²SCAN", "program": "dft", "energy_above_hull_meV_per_atom": 94, "magnetic_order": "none"}, "notes_on_the_results": {"notes": ["In 10²¹ V/m², Vzz comes out as +1.7 (asymmetry 0.00) at Cu. That isn't given as a value, since it changes much with the k-points.", "By Löwdin's projections in the DFT code, Ir's d orbitals hold 8.21 electrons, and dxy + dx²−y² − (dxz + dyz)/2 − dz² is −0.04, with z along the axis of Vzz. These counts move charge from anions to cations, so they compare only between sites with like neighbours, and to about 0.03 electron. A positive imbalance makes Vzz more positive, but uneven p orbitals, which aren't counted, often outweigh it.", "The gradient at Ir is less sure than the known error says.", "At Sc and Al, a coarser mesh of k-points may change the gradient by up to a quarter, or by 0.04 × 10²¹ V/m² where it is small."]}, "run_times": {"this_property": ["r²SCAN single point with electric field gradients (9 atoms, 3,168 k-points): 3.3 min on 4 vCPUs (Intel Xeon).", "r²SCAN single point with electric field gradients on a coarser k-mesh as a check (9 atoms, 1,377 k-points): 63 s on 4 vCPUs (Intel Xeon).", "r²SCAN single point (9 atoms, 686 k-points): 28 s on 4 vCPUs (Intel Xeon).", "Together these used 19 vCPU-minutes."]}}